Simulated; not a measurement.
{"formula": "Ru2Si3", "space_group": "Pbcn", "property": "point defect", "of": {"defect": "N on Si's site", "site": ["Si", "8d", 0.1328, 0.3972, 0.3964]}, "method": {"name": "HSE06 supercell at one k-point, with the atoms relaxed from where r²SCAN left them after a search in PBEsol, and corrected for its size, with r²SCAN's changes of energy in a larger supercell of 160 atoms", "program": "VASP 6.6.1, with our DFT code for the band gap and the permittivities, and pydefect 0.10.1 for the correction", "known_error": "Twenty donors' levels were 0.13 eV from measured ones on average, but the eight deeper than 0.1 eV were 0.3 off and the worst 1.2; those tests had no larger supercell and no relaxation in the hybrid."}, "notes": ["Only the nearest neighbours are listed, so longer bonds may be left out. An element's sites are numbered in the order in which the structure lists them.", "The remaining notes are on the crystal's structure and ground state.", "In an intermetallic compound, boride, carbide or silicide of a transition metal, the gap in r²SCAN can be too wide as well as too narrow."], "caution": "Some of these results are doubtful; see the notes after them.", "values": {"host_band_gap_eV": 1.09}, "structure": {"cell": {"a": 11.084, "b": 8.946, "c": 5.536}, "sites": [["Ru", "4c", 0, 0.0399, 0.25], ["Ru", "4c", 0, 0.5761, 0.25], ["Ru", "8d", 0.2456, 0.1877, 0.2372], ["Si", "8d", 0.0739, 0.2062, 0.9428], ["Si", "8d", 0.1328, 0.3972, 0.3964], ["Si", "8d", 0.1792, 0.0631, 0.5869]], "relaxed_in": "r²SCAN", "starting_structure": "a calculated one from the Materials Project"}, "ground_state": {"method": "r²SCAN", "program": "our DFT code", "energy_above_hull_meV_per_atom": 0, "magnetic_order": "none"}, "notes_on_the_results": {"notes": ["Charges from +1 to −3 were calculated, in a supercell of 80 atoms whose images lie 10.5 Å apart. There, at one mean-value k-point, away from Γ, VASP relaxed 104 defect structures with PBEsol, and then, with r²SCAN, the best at each charge that the defect held. A relaxation stops, often at its first step in the second functional, once it is predicted to gain under 4 meV more in the first or 8 meV in the second, and that gain is counted. One that runs out of steps may have up to 50 meV left. The size correction (after Kumagai and Oba) uses a static permittivity of 45 to 81 by axis. Each of three sites of Si had its own search through the charges. The numbers here are for the site Si2, on which the defect costs least in PBEsol at a charge of +1.", "VASP then relaxed the perfect cell and five of the defect's structures in HSE06, on the same lattice. The perfect cell's atoms moved by up to 0.02 Å, which gained 0.05 eV, and the defect's structures were given the same moves beforehand. The valence-band top is the perfect cell's highest level, moved by r²SCAN's step from its k-point to the true top, and the gap of 1.1 eV is HSE06's by our DFT code.", "With r²SCAN, VASP also relaxed the states that are stable or nearly so in a larger supercell, of 160 atoms whose images lie 14.2 Å apart, and corrected them likewise. That changed their energies by −0.01 eV at +1, −0.02 eV at −1 and +0.02 eV at −3. HSE06 wasn't run in that cell, and its energies at those charges are given the same changes.", "As the Fermi level rises through the gap, the defect's charge seems to go from +1 to −1, then −3. (+1/−1) isn't settled: at a charge of 0, not every starting structure settled in the search for a distortion that traps its hole. Whatever that state's energy, the charges +1 and −1 cross 0.39 eV above the valence-band top and 0.70 eV below the conduction-band bottom, so the acceptor level is at least that deep. The charge of +1 may not be stable at all, since the state at a charge of 0 may lie lower. (−1/−3) isn't settled: at a charge of −2, its hole might trap itself in so polar a crystal, and no distortion that would trap it was calculated. Whatever that state's energy, the charges −1 and −3 cross 0.56 eV above the valence-band top and 0.53 eV below the conduction-band bottom. The charge of −1 may not be stable at all, since the state at a charge of −2 may lie lower.", "Counting from the valence-band top, the study from r²SCAN's energies, in the same gap, has (+1/−1) unsettled at 0.51 eV; (−1/−3) unsettled at 0.66 eV.", "At a charge of +1, it has 4 Ru at 2.08 to 2.29 Å and 1 Si at 2.92 Å, where Si had 4 Ru at 2.32 to 2.45 Å and 2 Si at 2.74 to 2.79 Å (of which 1 Si is now 2.98 Å away), and lies 0.3 Å off the site. At a charge of −1, it has 1 Si at 1.76 Å and 3 Ru at 2.11 to 2.46 Å, where Si had 4 Ru at 2.32 to 2.45 Å and 2 Si at 2.74 to 2.79 Å (of which 1 Ru is now 2.94 Å away and 2 Si are now 3.34 to 3.55 Å away), and lies 0.9 Å off the site. At a charge of −3, it has 2 Si at 1.78 to 1.86 Å and 2 Ru at 2.09 Å, where Si had 4 Ru at 2.32 to 2.45 Å and 2 Si at 2.74 to 2.79 Å (of which 3 Ru are now 3.00 to 3.28 Å away), and lies 1.2 Å off the site.", "The defect's own relaxation in HSE06 gained 0.02 eV at +1, 0.03 eV at −1 and 0.03 eV at −3.", "Not every starting structure settled in the search for a distortion that traps a hole at a charge of −1, so a lower state at a charge of 0 may have been missed.", "The levels on the other sites are only for information, and are from r²SCAN's energies in the first supercell, counted from HSE06's valence-band top. On Si3 it costs 0.23 eV more in mid-gap, and has (+1/−1) unsettled at 0.58 eV; (−1/−3) unsettled at 0.62 eV. On Si1 it costs 0.24 eV less in mid-gap, and has (+1/−1) unsettled at 0.21 eV; (−1/−3) at 1.09 eV. So a lower state on another site may have been missed.", "These further numbers aren't settled. States at a charge of 0 and −2 aren't counted, since a carrier is held only weakly or loosely, and a distortion that wasn't calculated might trap it. If they are counted, then by HSE06's own states, at +1, 0, −1, −2 and −3, the metastable (0/−1) lies 0.27 eV above the valence-band top, the metastable (−2/−3) lies 0.47 eV above the valence-band top, the uncounted state at a charge of −2 misses being stable by 0.09 eV and the uncounted state at a charge of 0 misses being stable by 0.12 eV.", "The remaining notes are on the crystal's structure and ground state.", "Learned potentials relaxed some other structures of this formula and put them higher, and DFT didn't calculate them, so one may still be lower."]}, "run_times": {"this_property": ["Our DFT code, r²SCAN single point (40 atoms, 16 k-points): 28 s on 4 vCPUs (AMD EPYC).", "Our DFT code, HSE06 single point with band energies (40 atoms, 45 k-points, bands at 4 k-points): 5.8 min on 32 vCPUs (AMD EPYC).", "Our DFT code, r²SCAN single point with band energies (40 atoms, 32 k-points, bands at 4 k-points): 14 s on 16 vCPUs (AMD EPYC).", "Our DFT code, r²SCAN DFPT Γ-point phonons, permittivity and Born charges with their ground state (40 atoms, 90 k-points, further k-points of its own for the field's response): 9.1 min on 16 vCPUs (AMD EPYC).", "pydefect, finite-size charge corrections, 151 runs: 1 to 4 s each on 4 vCPUs, summing to 5.8 min.", "Its runs, timed or not, include those on the perfect crystal, and the semilocal search for the defect's structures."]}}